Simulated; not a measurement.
{"formula": "Sr2CaLaO4", "space_group": "P2/m", "property": "orbital make-up of the electronic states", "method": {"name": "r²SCAN, with Löwdin's projections of the states", "program": "our DFT code", "known_error": "In our tests on 61 crystals, our DFT code and VASP agreed within 0.05 eV on a centre and 1 point on a share nine times in ten, but another choice of orbitals often changes a share by 10 to 60% of itself, and typically moves a centre by 0.1 eV, or by 0.3 for an early metal's d and 0.7 for a metal's p."}, "notes": ["Our DFT code projects the states on free atoms' orbitals, made orthogonal by Löwdin's method, and our own script averages over energy, so counts and shares are approximate.", "A shell's centre is the mean energy of the middle 80% of its filled states, over all its element's atoms, and its marks are the means around their 10% and 90% points. Its count includes its share of the bonds, so a formally empty shell has one too.", "What a shell has below the lowest energy that is counted, as in the 2s bands of N, O and F, is left out, so its count can be short.", "Energies are from the Fermi level, and states are counted down to −12 eV. A shell may have gaps between its marks, so its centre is a mean and needn't be a level. Weight in a distant band can pull a mark far out, and the centre too.", "Densities of states are of both spins, and are converged to about 5%, except beside narrow peaks and in dips. Those at the Fermi level are averaged over about 0.1 eV, so beside a steep edge they take in its tail.", "The rest of the states lies in shells that aren't named, such as most elements' outer s, or in no orbital, as between the atoms. Most metals' empty p shells aren't projected on, so their neighbours' counts and shares take in part of that weight.", "The empty d shells of Sr and Ca are projected on for the shares, and not for the counts.", "The d shells of Sr, Ca and La are wide enough to take in part of the neighbours' states, so their weight in the filled states and at the Fermi level can be too high.", "The f shell of La is empty in the free atom, so its count is mixed in from other states, and its weight in the filled states and at the Fermi level depends much on the projection."], "structure": {"cell": {"a": 6.203, "b": 3.579, "c": 6.218, "beta": 109.13}, "sites": [["Sr", "1a", 0, 0, 0], ["Sr", "1e", 0.5, 0.5, 0], ["Ca", "1f", 0, 0.5, 0.5], ["La", "1g", 0.5, 0, 0.5], ["O", "2m", 0.242, 0, 0.7337], ["O", "2n", 0.2464, 0.5, 0.2606]], "relaxed_in": "r²SCAN", "starting_structure": "a calculated one from the Alexandria database"}, "values": {"filled_shells": {"La 5d": {"electrons_per_atom": 1.7, "centre_eV": -4.18, "lower_mark_eV": -6.2, "upper_mark_eV": -0.2}, "La 4f": {"electrons_per_atom": 0.2, "centre_eV": -4.75, "lower_mark_eV": -5.8, "upper_mark_eV": -1.5}, "O 2p": {"electrons_per_atom": 5.2, "centre_eV": -5.22, "lower_mark_eV": -6.0, "upper_mark_eV": -4.6}}, "states_at_the_fermi_level_per_eV_per_atom": 0.21, "mean_states_per_eV_per_atom_in_ranges_from_the_fermi_level": {"−1.5 to 0 eV": 0.083, "−0.3 to 0 eV": 0.2, "0 to 0.3 eV": 0.28, "0 to 1.5 eV": 0.42}, "shares_at_the_fermi_level_percent": {"La 5d": 40, "Sr 4d": 36, "Ca 3d": 11, "O 2p": 6, "La 4f": 5, "the rest": 2}, "states_at_the_fermi_level_per_eV_per_atom_of_its_element": {"Sr 4d": 0.31, "Ca 3d": 0.18, "La 5d": 0.69, "La 4f": 0.082, "O 2p": 0.028}}, "ground_state": {"method": "r²SCAN", "program": "our DFT code", "energy_above_hull_meV_per_atom": 85, "magnetic_order": "none"}, "notes_on_the_results": {"notes": ["Within 1.5 eV of the Fermi level the density of states, per eV and atom and averaged over about 0.1 eV, is highest (0.88) at the upper end of that range. Unaveraged, it is under 0.002, as in a gap or a very light band, from about −4.18 to −1.03 eV."]}, "run_times": {"this_property": ["Our DFT code, r²SCAN single point with density of states, 2 runs (8 atoms, 360 k-points, 2,178-point k-mesh for the density of states): 41 to 49 s each on 16 vCPUs (Intel Xeon).", "Of these, the runs added for the analysis of the shells (methods run: r²SCAN) used 13 vCPU-minutes.", "Of these, the runs added for the analysis of the Fermi level (methods run: r²SCAN) used 11 vCPU-minutes.", "A calculation may also rest on runs that weren't added for it."]}}